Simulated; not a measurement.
{"formula": "YPSe3S", "space_group": "P-1", "property": "lattice thermal conductivity", "of": {"temperature_K": 300}, "method": {"name": "the phonons' Boltzmann equation with three-phonon, four-phonon and isotope scattering, and wave-like tunnelling between branches, on forces from r²SCAN+rVV10", "program": "The DFT code, phono3py 4.13 and FourPhonon 1.3, with our own scripts for the force constants", "known_error": "In our test of r²SCAN+rVV10 near 300 K on 14 crystals of layers or chains, and none of molecules, it was typically a factor of 1.4 from the measured value, and mostly too high."}, "notes": ["Se and S are ordered here on sites with like surroundings, over which a real sample may mix them at random. The conductivity is the ordered model's. Scattering by disorder is left out, so the disordered alloy's may be several times lower, above all where it mixes unlike masses.", "The conductivity is a mean over directions, for the perfect lattice as it is at 0 K, whether or not that survives to this temperature.", "The force constants were fitted to the forces in 142 randomly displaced supercells, with Born charges found by perturbation theory with r²SCAN.", "Across weak bonds the value is the least sure: in three layered crystals, other random supercells moved it by 11 to 24%, and the ratio of the best direction to the worst by up to 37%.", "The strongest bonds set the cubic forces' share, which says little of a loosely held atom.", "The carriers' medians are weighted by the heat that each mode carries, and that of the free path needn't be the product of the other two. These medians follow whichever modes still carry the heat, so more scattering can raise them.", "The carriers' speed along a direction is only its part that way, and the figures that name no direction are of the mean.", "Branches are counted from the lowest at each wavevector.", "The phonons' mesh has 729 wavevectors, and a listed mode's share of the heat is that of all its equivalent wavevectors together. The modes nearest Γ also stand for the longer waves that the mesh misses, so their shares, and those of the lowest frequencies, depend on the mesh.", "Tunnelling between branches is in the conductivity, and is left out of the shares of the heat and of the medians.", "An element's sites are numbered in the order in which the structure lists them.", "Wavevectors q are in the reciprocal axes of the conventional cell.", "The remaining notes are on the crystal's structure and ground state.", "The gap in r²SCAN+rVV10 is typically 20 to 30% too narrow, by our tests."], "caution": "The crystal's structure or ground state is in some doubt; see the notes after the results.", "structure": {"cell": {"a": 6.588, "b": 6.67, "c": 7.165, "alpha": 87.01, "beta": 87.03, "gamma": 85.32}, "sites": [["Y", "2i", 0.2052, 0.2227, 0.0638], ["P", "2i", 0.3025, 0.754, 0.7974], ["Se", "2i", 0.0904, 0.0224, 0.736], ["Se", "2i", 0.3792, 0.7657, 0.0959], ["Se", "2i", 0.4275, 0.2619, 0.3874], ["S", "2i", 0.1156, 0.5235, 0.7722]], "relaxed_in": "r²SCAN+rVV10", "starting_structure": "a calculated one from the Open Quantum Materials Database"}, "values": {"conductivity_W_per_m_K": 0.95, "conductivity_by_axis_W_per_m_K": {"a": 1.4, "b": 0.96, "c": 0.47}, "principal_conductivities_W_per_m_K": [0.47, 0.95, 1.4], "isotopically_pure_conductivity_W_per_m_K": 0.96, "conductivity_in_100_nm_grains_W_per_m_K": 0.76, "conductivity_by_axis_within_one_100_nm_grain_W_per_m_K": {"a": 1.1, "b": 0.82, "c": 0.34}, "frequency_below_which_heat_is_carried_in_100_nm_grains_cm-1": {"50%": 34, "90%": 161}, "percent_of_heat_by_the_lowest_three_branches_in_100_nm_grains": 68, "lattice_thermal_diffusivity_mm2_per_s": 0.66, "isochoric_heat_capacity_MJ_per_m3_K": 1.44, "heat_carriers": {"median_free_path_nm": 13, "median_speed_km_per_s": 1.8, "median_lifetime_ps": 7.1, "percent_of_heat_capacity_that_carries_half_the_heat": 0.94}, "heat_carriers_along_the_best_direction": {"median_speed_km_per_s": 1.5, "median_lifetime_ps": 6.2, "percent_of_heat_capacity_that_carries_half_the_heat": 0.59}, "heat_carriers_along_the_worst_direction": {"median_speed_km_per_s": 1.1, "median_lifetime_ps": 18, "percent_of_heat_capacity_that_carries_half_the_heat": 0.16}, "frequency_below_which_heat_is_carried_cm-1": {"50%": 29, "90%": 139}, "percent_of_heat_by_frequency_cm-1": {"0 to 20": 20, "20 to 40": 47, "40 to 60": 11, "60 to 80": 5, "80 to 100": 2, "100 to 120": 2, "120 to 140": 3, "140 to 160": 2, "160 to 180": 3, "180 to 200": 1, "over 200": 4}, "percent_of_heat_by_branch": {"1": 15, "2": 27, "3": 32, "4": 4, "5": 2, "6": 1, "7 to 36": 19}, "modes_that_carry_the_most_heat": [{"branch": 3, "at": "q = (1/9, 0, 0)", "equivalent_wavevectors": 2, "frequency_cm-1": 24, "speed_km_per_s": 4.1, "lifetime_ps": 39, "percent_of_heat": 5.6}, {"branch": 3, "at": "q = (1/9, 0, 1/9)", "equivalent_wavevectors": 2, "frequency_cm-1": 23, "speed_km_per_s": 3.5, "lifetime_ps": 34, "percent_of_heat": 2.9}, {"branch": 3, "at": "q = (0, 0, 1/9)", "equivalent_wavevectors": 2, "frequency_cm-1": 13, "speed_km_per_s": 2.4, "lifetime_ps": 65, "percent_of_heat": 2.8}, {"branch": 3, "at": "q = (0, 1/9, 0)", "equivalent_wavevectors": 2, "frequency_cm-1": 20, "speed_km_per_s": 3.4, "lifetime_ps": 24, "percent_of_heat": 2.4}, {"branch": 3, "at": "q = (1/9, 0, −1/9)", "equivalent_wavevectors": 2, "frequency_cm-1": 29, "speed_km_per_s": 3.8, "lifetime_ps": 20, "percent_of_heat": 1.9}, {"branch": 2, "at": "q = (0, 0, 1/9)", "equivalent_wavevectors": 2, "frequency_cm-1": 9, "speed_km_per_s": 1.9, "lifetime_ps": 57, "percent_of_heat": 1.5}, {"branch": 3, "at": "q = (0, 1/9, −1/9)", "equivalent_wavevectors": 2, "frequency_cm-1": 22, "speed_km_per_s": 3.1, "lifetime_ps": 21, "percent_of_heat": 1.4}, {"branch": 1, "at": "q = (0, 0, 1/9)", "equivalent_wavevectors": 2, "frequency_cm-1": 6, "speed_km_per_s": 1.4, "lifetime_ps": 86, "percent_of_heat": 1.3}], "heat_capacity_weighted_anharmonic_linewidth_percent_of_frequency": 3.7, "cubic_forces_at_classical_thermal_displacements_percent_of_harmonic": 18, "four_phonon_percent_of_heat_carrying_phonons_scattering": 10, "tunnelling_percent_of_conductivity": 13}, "ground_state": {"method": "r²SCAN+rVV10", "program": "dft", "energy_above_hull_meV_per_atom": 11, "magnetic_order": "none"}, "notes_on_the_results": {"notes": ["The direction of the lowest principal value lies 4° from c.", "The conductivity would be 11% higher without four-phonon scattering, and 2% lower in the relaxation-time approximation.", "Our own correction for the longest sound waves, which phono3py's mesh samples poorly, gives 11% of the conductivity.", "The grains' walls are taken to scatter every phonon. The conductivity in grains includes 0.12 W/(m K) of tunnelling, which was calculated again with the walls' scattering added to the modes' widths. The values by axis within one grain include tunnelling.", "Tunnelling isn't calculated again for the mean values without four-phonon scattering and with one isotope of each element, but is held at 0.12 W/(m K).", "By the fitted force constants, the lowest optical mode at Γ is 47 cm⁻¹, with 64% of its kinetic energy on Se (25% on Se3 and 19% on Se2) and 28% on Y; and the lowest mode of the waves that double the cell, at q = (0, 1/2, 0), is 14 cm⁻¹, with 69% of its kinetic energy on Se (33% on Se2 and 22% on Se1) and 21% on Y. Under 40 cm⁻¹ the fit can be off by tens of cm⁻¹, and can hide a weak instability. A mode can be low because its atoms are heavy, so these shares needn't show which atom is held most loosely.", "A separate calculation of its harmonic spectrum, by frozen waves, found no imaginary mode at its own wavevectors.", "The remaining notes are on the crystal's structure and ground state.", "Another structure of this formula, one from OQMD in space group P-1 too but with its atoms arranged differently, lies 9 meV per atom below the crystal."]}, "run_times": {"this_property": ["Drawing of randomly displaced supercells: 2 s on 4 vCPUs (Intel Xeon).", "r²SCAN+rVV10 single point, 146 runs: from 8 s (48 atoms, 4 k-points) to 47 s (60 atoms, 2×2×2 k-mesh) on 16 vCPUs (Intel Xeon), summing to 48 min.", "r²SCAN DFPT permittivity and Born charges with their ground state (12 atoms, 48 k-points, further k-points of its own for the field's response): 63 s on 16 vCPUs (Intel Xeon).", "phono3py and FourPhonon, phonon Boltzmann transport with three-phonon scattering and randomly sampled four-phonon processes, after a fit of force constants to given forces (12 atoms, 729 three-phonon q-points): 6.0 min on 16 vCPUs (Intel Xeon).", "Together these used 15 vCPU-hours."]}}